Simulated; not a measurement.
{"formula": "ZnAs2", "space_group": "P2_1/c", "property": "relaxed structure and ground state", "method": {"name": "rev-vdW-DF2", "program": "VASP 6.6.1", "in_general": "The crystal is relaxed with density functional theory in VASP, a plane-wave PAW code, using rev-vdW-DF2, a nonlocal van der Waals functional, with spin. DFT starts from a learned potential's guess (PET-MAD or PET-OMat) where that lies near the starting structure, and from the starting structure too where the guess goes far. A few collinear magnetic orders are tried wherever a moment survives, and the relaxation keeps the starting symmetry unless such an order lowers it. All this is at 0 K, for perfectly ordered crystals, without zero-point energy, spin–orbit coupling or a Hubbard U. VASP gives the energies, forces and stresses, and our own optimiser moves the atoms and the cell, with the stress corrected for the finite cutoff."}, "structure": {"cell": {"a": 9.315, "b": 7.731, "c": 8.078, "beta": 102.53}, "sites": [["Zn", "4e", 0.0805, 0.2493, 0.3939], ["Zn", "4e", 0.3889, 0.6007, 0.2233], ["As", "4e", 0.0668, 0.7436, 0.8927], ["As", "4e", 0.2378, 0.5119, 0.4322], ["As", "4e", 0.2442, 0.5067, 0.937], ["As", "4e", 0.3856, 0.5759, 0.7192]], "relaxed_in": "rev-vdW-DF2", "starting_structure": "a measured one from the Crystallography Open Database", "before_relaxation": {"space_group": "P2_1/c", "cell": {"a": 9.287, "b": 7.691, "c": 8.01, "beta": 102.28}, "sites": [["Zn", "4e", 0.0809, 0.2479, 0.3957], ["Zn", "4e", 0.3925, 0.5963, 0.2207], ["As", "4e", 0.0691, 0.7468, 0.8919], ["As", "4e", 0.2401, 0.513, 0.4345], ["As", "4e", 0.2414, 0.5082, 0.9368], ["As", "4e", 0.3803, 0.5776, 0.7226]]}}, "values": {"volume_Å3_per_atom": 23.66, "density_g_per_cm3": 5.03, "formation_energy_eV_per_atom": -0.131, "band_gap_eV": 0.21, "least_direct_gap_eV": 0.21, "magnetic_order": "none"}, "measured": ["Measured at an unlisted temperature: a = 9.287 Å, b = 7.691 Å, c = 8.010 Å and β = 102.28° (Fleet, Acta Crystallographica B 30, 122, 1974; COD 2106677). The relaxed volume is 1.6% larger. In the measured cell, the relaxed fractional coordinates put every atom within 0.07 Å of its measured place."], "notes_on_the_results": {"notes": ["Relaxed ZnAs₂: space group P2_1/c, 24 atoms in the primitive cell, 23.66 Å³ per atom, 5.03 g/cm³", "Neighbours: Zn1 has 4 As (1 at 2.42, 1 at 2.43 and 2 at 2.48 Å) [ZnAs₄ tetrahedron]. Zn2 has 4 As (1 at 2.46, 1 at 2.50 and 2 at 2.52 Å) [ZnAs₄ tetrahedron, angles 106 to 124°]. As1 has 2 Zn at 2.42 and 2.43 Å and 2 As at 2.44 and 2.45 Å. As2 has 2 As at 2.45 and 2.48 Å and 2 Zn at 2.48 and 2.52 Å. As3 has 2 As at 2.44 and 2.47 Å and 2 Zn at 2.48 and 2.52 Å. As4 has 2 Zn at 2.46 and 2.50 Å and 2 As at 2.47 and 2.48 Å.", "Formation energy: −0.131 eV per atom, from hcp Zn (space group P6_3/mmc) and grey As (space group R-3m).", "Magnetism: no moments survive from a start with parallel spins.", "Band gap (rev-vdW-DF2): 0.21 eV, direct, at Γ."]}, "run_times": {"this_calculation": ["The learned potential PET-MAD, first guess at the structure, which DFT may not use (24 atoms): 23 s on 4 vCPUs (AMD EPYC).", "VASP, rev-vdW-DF2 single point, 3 runs (24 atoms): from 2.5 min (12 k-points, spin-polarised, light settings) to 5.2 min (40 k-points) on 32 vCPUs (AMD EPYC), summing to 13 min.", "The learned potential PET-OMat, finite-difference Hessian to precondition DFT's relaxation (24 atoms): 12 s on 4 vCPUs (AMD EPYC).", "VASP, rev-vdW-DF2 relaxation (24 atoms, 3×3×3 k-mesh, 5 steps): 11 min on 32 vCPUs (AMD EPYC).", "VASP, rev-vdW-DF2 single point with band energies (24 atoms, 40 k-points, bands at 119 k-points): 17 min on 32 vCPUs (AMD EPYC).", "Together these used 22 vCPU-hours."]}}